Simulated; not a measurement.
{"compound": "Fe3(CO)9Te2", "formula": "C9Fe3O9Te2", "g_per_mol": 674.8, "ligands_with_charges_guessed_from_their_bond_lengths": {"CO": "[C-]#[O+], bound by 1 C", "Te": "[Te-2], bound by 1 Te to 3 metal atoms"}, "crystal": "The start is a measured structure (Schumann et al., 1982, Journal of Organometallic Chemistry 240 407; COD 4031580). As it's used here, it's in P-1 and is made of molecules, with 2 C9Fe3O9Te2 in a primitive cell.", "method": "Plane-wave PAW DFT in VASP 6.6.1, at 520 eV, without spin–orbit coupling. rev-vdW-DF2 relaxed the crystal, with its cell and in its starting symmetry unless a mode at Γ proved clearly unstable, and the free molecule. r²SCAN-D4, r²SCAN+rVV10 and, in all but the dearest crystals, PBE0-D4 are single points on those structures. The compound is taken to stay this crystal and to evaporate whole: melting, other crystal forms, the loss of a ligand and decomposition weren't calculated, so a value doesn't show that it can be sublimed. Each molecule is in a cube that keeps it over 9 Å from its images, with a dipole correction. The crystal's k-mesh is 3×2×2 for its energies, in a primitive cell of 6.9×9.3×13.1 Å. PBE0's exact exchange is cut off at 7 Å in both phases. No larger or smaller molecule was tried in the vapour. Every method shares rev-vdW-DF2's harmonic vibrations. The crystal has no thermal expansion or disorder, which overstates the entropy of sublimation and the pressure. The gas is ideal, with one conformer and any mirror image. Above its melting point the real pressure is the liquid's, which is lower. The vibrations come from finite differences, of 0.007 Å in the gas and 0.007 Å in the crystal, in a cell of 138 atoms at one k-point, with Phonopy and no dipole–dipole correction. Imaginary modes count as real, and none as under 8 cm⁻¹.", "known_errors": ["In a check against measurements, rev-vdW-DF2 met our marks for enthalpies and temperatures, but missed our mark for changes between like compounds. They're mostly halides, carbonyls, cyclopentadienyls and β-diketonates, with no amide or alkoxide. Some vibrations, single points and gases' shapes were redone after its first scores.", "On 69 measured crystals the enthalpy's mean error was 13% in rev-vdW-DF2, 13% in r²SCAN-D4, 19% in r²SCAN+rVV10 and 11% in PBE0-D4, with biases of +8%, +3%, +17% and +3%. Part of that is the measurements', as two of one compound differ by 13% on average, in the 39 that have several. In rev-vdW-DF2 the change between 92 like pairs was off by 14 kJ/mol (81% of its mean size), with the right sign in 40 of the 53 changes of 10 kJ/mol or more.", "On 29, the kelvins at which a measured pressure is reached were off by 8%, 12%, 8% and 12%, in that order of methods, and the pressures by a mean 1.0, 1.6, 1.0 and 1.7 powers of ten. For the 16 metal-organics, hypothetical packings included, log10 of the calculated pressure over the measured one averaged +1.2, +1.9, +0.1 and +2.4, and 9 M(acac)3's entropies of sublimation were 12 to 20% too high, which r²SCAN+rVV10's high enthalpies offset.", "Hypothetical packings were off by 24% in 25 enthalpies and 15% in 6 temperatures, in rev-vdW-DF2. The worst temperature, ZrBr4's, was off by -44%.", "A second DFT program, our DFT code, repeated 44 early crystals' static energies on the same structures. It differed by a mean 1.5% in r²SCAN+rVV10, but was always lower in rev-vdW-DF2: by 4 to 7% for compounds with carbon, and by up to 18% for halides.", "In small crystals, 680 eV (six tested) or finer grids (five) moved the static energies by 0.6% at most. Another 3 Å on the least vacuum and the mesh's least repeat (eleven) moved them by up to 0.3%, or 2% in SbI3. A larger cell for the vibrations moved six crystals' entropies by up to 1.6%, and their lowest optical modes by up to 7%, but in 39 whose first cell had forces of over 0.04 eV/Å it moved the entropy by up to 6%, and in 17 of those a low mode by 10 to 58%. ", "For a random 30 early molecules of over 35 atoms, a longer search of the gas's shapes, from another seed, gained at most 0.6 kJ/mol (0.3% of the static energy). "], "spin": {"net_unpaired_electrons": "0", "about": "The lowest that was found in r²SCAN, for the molecule in its starting shape. It's held in both phases, with the crystal's molecules parallel. The others may differ in a metal's own spin, and so needn't be a ladder of couplings.", "others_in_kJ_per_mol_above_it": {"2": 153, "4": 320, "6": 486, "8": 726, "10": 953, "12": 1272, "14": 1610}}, "sublimation": [{"change": "Fe3(CO)9Te2, crystal → Fe3(CO)9Te2, gas", "static_energy_kJ_per_mol": {"rev-vdW-DF2": 115.8, "r²SCAN-D4": 117.9, "r²SCAN+rVV10": 127.6, "PBE0-D4": 133.3, "range": "17.5 kJ/mol, 14% of their mean size"}, "enthalpy_at_298_K_kJ_per_mol": {"rev-vdW-DF2": 111.6, "r²SCAN-D4": 113.7, "r²SCAN+rVV10": 123.3, "PBE0-D4": 129.1, "range": "17.5 kJ/mol, 15% of their mean size"}, "entropy_at_298_K_and_1_bar_J_per_mol_K": 246, "zero_point_change_kJ_per_mol": -2.7}], "vapour_pressure_over_the_crystal": {"°C": [25, 50, 100, 150], "log10_Pa": {"r²SCAN-D4": [-2.1, -0.5, 1.9, 3.8], "r²SCAN+rVV10": [-3.8, -2.1, 0.6, 2.6], "PBE0-D4": [-4.8, -3.0, 1.9]}, "K_at_which_it_is_133_Pa_(1_Torr)": {"rev-vdW-DF2": 371, "r²SCAN-D4": 378, "r²SCAN+rVV10": 411, "PBE0-D4": 430, "range": "59 K, 15% of their mean size"}}, "parts_of_the_first_static_energy_kJ_per_mol": {"parting_the_rigid_molecules_in_rev-vdW-DF2": 119.2, "their_relaxing_in_the_gas_in_rev-vdW-DF2": -3.4, "the_D4_term_of_r²SCAN-D4": 82.0, "the_D4_term_of_PBE0-D4": 152.0}, "in_rev-vdW-DF2": {"mean_bonds_Å": {"measured": {"Fe–C": 1.796, "Fe–Te": 2.532, "Fe to Fe (bridged, and perhaps no bond)": 2.741}, "relaxed_crystal": {"Fe–C": 1.768, "Fe–Te": 2.54, "Fe to Fe (bridged, and perhaps no bond)": 2.733}, "gas": {"Fe–C": 1.769, "Fe–Te": 2.544, "Fe to Fe (bridged, and perhaps no bond)": 2.701}}, "crystal": {"density_g_per_cm3": 2.891, "short_contacts_between_molecules_Å": {"Te···O": 3.33, "O···C": 3.16, "Te···Te": 3.91, "Fe···O": 3.76}, "lowest_optical_modes_at_Γ_cm-1": "24 26 32 40 41 44 46 47 50 54 56 58", "space_group": "P-1", "hall_symbol": "-P 1", "cell_Å_and_degrees": [6.915, 9.261, 13.056, 94.536, 95.061, 110.392], "fractional_sites": "Te 0.9442 0.8871 0.8289; Te 0.4938 0.9372 0.7482; Fe 0.5653 0.7250 0.8376; Fe 0.8714 0.1090 0.7514; Fe 0.7151 0.8094 0.6568; O 0.6752 0.4525 0.8750; O 0.5816 0.8520 0.0507; O 0.1180 0.5430 0.8017; O 0.7381 0.3185 0.6283; O 0.9382 0.2806 0.9561; O 0.3025 0.2512 0.7078; O 0.0171 0.6794 0.5862; O 0.3589 0.5276 0.5779; O 0.7308 0.9825 0.4780; C 0.6350 0.5607 0.8586; C 0.5741 0.8013 0.9651; C 0.2955 0.6142 0.8141; C 0.7887 0.2341 0.6756; C 0.9072 0.2126 0.8738; C 0.1316 0.1900 0.7228; C 0.8989 0.7307 0.6165; C 0.4979 0.6389 0.6123; C 0.7268 0.9191 0.5520"}, "gas": {"Fe3(CO)9Te2": {"search": "The learned potential OrbMol-v2 relaxed 40 shaken starts, with any groups turned, and no other isomer tried. DFT relaxed the shape that it has in the crystal's start, and the potential's lowest. The first ended lower, by 0.9 kJ/mol.", "ligand_atoms_at_bonding_distance": "Fe has 3 C and 2 Te (×3)", "dipole_D": 1.23, "symmetry_within_0.3_Å": {"symmetry_number": 1}, "lowest_modes_cm-1": "13 34 35 48 63 64 71 78 80 83 84 88", "structure_Å": "Te -0.603 1.623 -0.256; Te 1.271 -1.207 -0.167; Fe -0.370 -0.310 -1.885; Fe 1.074 0.752 1.438; Fe -1.088 -0.685 0.691; O -2.944 0.438 -3.094; O 1.467 1.108 -3.649; O -0.263 -2.879 -3.307; O 2.659 -0.731 3.418; O 3.256 2.423 0.470; O -0.094 2.533 3.466; O -3.682 0.424 1.464; O -2.300 -3.065 -0.500; O -0.631 -1.839 3.340; C -1.928 0.148 -2.616; C 0.738 0.545 -2.941; C -0.313 -1.875 -2.728; C 2.018 -0.162 2.637; C 2.385 1.755 0.849; C 0.365 1.833 2.662; C -2.642 0.017 1.142; C -1.798 -2.102 -0.084; C -0.764 -1.342 2.297"}}}, "doubts": ["Some of these results are doubtful; see the notes after them."], "notes_on_the_results": {"doubts": ["Free Fe3(CO)9Te2 has 1 mode under 15 cm⁻¹ in size. Unless it's only a group's turning, such a mode swings too far in the harmonic model, and each may overstate the pressure two to four times."]}, "run_times": ["r²SCAN single point on a molecule, to choose its spin, in VASP, 8 runs (23 atoms): 85 to 461 s each on 16 vCPUs (AMD EPYC, Intel Xeon).", "rev-vdW-DF2 relaxation of a crystal and its cell in VASP (46 atoms): 3,129 s on 16 vCPUs (AMD EPYC).", "rev-vdW-DF2 force constants of a crystal by finite differences in VASP, 4 runs (138 atoms): 12,387 to 18,200 s each on 16 vCPUs (AMD EPYC).", "phonons and free energies from the force constants, in Phonopy (46 atoms): 4 s on 4 vCPUs (Intel Xeon).", "single points on a crystal, up to r²SCAN+rVV10, in VASP (46 atoms): 1,425 s on 16 vCPUs (AMD EPYC).", "single points on a crystal, up to PBE0, in VASP (46 atoms): 9,464 s on 32 vCPUs (Intel Xeon).", "rev-vdW-DF2 single point on a molecule in its crystal's shape, in VASP (23 atoms): 163 s on 16 vCPUs (AMD EPYC).", "a search of a molecule's shapes, with the learned potential OrbMol-v2 (23 atoms): 74 s on 8 vCPUs (AMD EPYC).", "rev-vdW-DF2 relaxation of a molecule in VASP, 2 runs (23 atoms): 1,777 to 2,642 s each on 16 vCPUs (AMD EPYC).", "rev-vdW-DF2 force constants of a molecule by finite differences in VASP, 2 runs (23 atoms): 1,973 to 2,477 s each on 16 vCPUs (AMD EPYC, Intel Xeon).", "single points on a molecule, up to r²SCAN+rVV10, in VASP (23 atoms): 551 s on 16 vCPUs (AMD EPYC).", "single points on a molecule, up to PBE0, in VASP (23 atoms): 423 s on 16 vCPUs (AMD EPYC)."]}